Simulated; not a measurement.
{"formula": "RbCr3O8", "space_group": "C2/m", "property": "band gap", "method": {"name": "HSE06, without phonons or spin–orbit coupling", "program": "dft", "known_error": "In our tests on 44 magnetic insulators of 3d metals, HSE06 missed the measured gap, mostly an edge of absorption, by 0.7 eV on average, and was usually too wide."}, "notes": ["Whether the gap is direct is judged in the zone of the magnetic cell, which is twice as large as the crystal's primitive cell and folds its bands.", "Excitations within a partly filled d shell can absorb light far below this gap.", "The remaining notes are on the crystal's structure and ground state.", "r²SCAN+U can choose the wrong magnetic order, or give one to a crystal that really has none."], "values": {"band_gap_eV": 3.14, "gap_type": "indirect", "least_direct_gap_eV": 3.25, "sizes_of_the_largest_moments_within_atomic_spheres_μB": {"Cr": 2.36}}, "structure": {"cell": {"a": 8.615, "b": 5.45, "c": 8.016, "beta": 95.84}, "sites": [["Rb", "2a", 0, 0, 0], ["Cr", "2c", 0, 0, 0.5], ["Cr", "4i", 0.3755, 0, 0.6953], ["O", "4i", 0.2248, 0, 0.5534], ["O", "4i", 0.3232, 0, 0.881], ["O", "8j", 0.0175, 0.2495, 0.3273]], "relaxed_in": "r²SCAN+U (U = 1 eV on Cr)", "starting_structure": "a calculated one from the Materials Project"}, "ground_state": {"method": "r²SCAN+U", "program": "dft", "energy_above_hull_meV_per_atom": 0, "band_gap_eV": 1.92, "magnetic_order": "antiferromagnetic"}, "run_times": {"this_property": ["HSE06 single point with band energies (24 atoms, 24 k-points, bands at 2 k-points, spin-polarised): 5.3 min on 16 vCPUs (AMD EPYC)."]}}